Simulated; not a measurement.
{"formula": "LaY2In2", "space_group": "Cmcm", "property": "electric field gradients and quadrupole couplings", "method": {"name": "r²SCAN", "program": "dft", "known_error": "In our tests on 74 crystals, 83 quadrupole couplings of various elements lay typically 10% from the measured ones, and within 25% four times in five, though small ones can be far off."}, "notes": ["The gradients are for atoms at rest. Vzz is the tensor's principal value of largest size. A coupling is the size of eQVzz/h, for the isotope's tabulated quadrupole moment Q (Stone, IAEA, INDC(NDS)-0833, 2021). A site's number counts its element's sites in the structure's order.", "Spin–orbit coupling is left out, which can move the gradients at and beside In. In our tests it moved some heavy elements' by next to nothing, and Bi's in Bi₂Se₃ by over half."], "caution": "Some of these results are doubtful; see the notes after them.", "values": {"sites": {"La": {"Vzz_1e21_V_per_m2": 4.1, "asymmetry": 0.4, "isotope": "139La", "quadrupole_coupling_size_MHz": 20.4, "highest_NQR_line_MHz": 4.31}, "Y1": {"Vzz_1e21_V_per_m2": 6.33, "asymmetry": 0.45}, "Y2": {"Vzz_1e21_V_per_m2": 2.14, "asymmetry": 0.15}, "In1": {"Vzz_1e21_V_per_m2": 1.23, "asymmetry": 0.25, "Vzz_axis": "along a", "isotope": "115In", "quadrupole_coupling_size_MHz": 23.1, "highest_NQR_line_MHz": 3.82}, "In2": {"Vzz_1e21_V_per_m2": 1.53, "asymmetry": 0.94, "Vzz_axis": "along a", "isotope": "115In", "quadrupole_coupling_size_MHz": 28.6, "highest_NQR_line_MHz": 4.41}}}, "structure": {"cell": {"a": 3.855, "b": 28.154, "c": 5.474}, "sites": [["La", "4c", 0, 0.1441, 0.25], ["Y", "4c", 0, 0.7631, 0.25], ["Y", "4c", 0, 0.9488, 0.25], ["In", "4c", 0, 0.3531, 0.25], ["In", "4c", 0, 0.5428, 0.25]], "relaxed_in": "r²SCAN", "starting_structure": "a calculated one from the Alexandria database"}, "ground_state": {"method": "r²SCAN", "program": "dft", "energy_above_hull_meV_per_atom": 108, "magnetic_order": "none"}, "notes_on_the_results": {"notes": ["By Löwdin's projections, In1's p orbital along the axis of Vzz holds 0.76 electrons, and the two across it 0.82 each on average; In2's p orbital along the axis of Vzz holds 0.76 electrons, and the two across it 0.77 each on average. These counts move charge from anions to cations, so they compare only between sites with like neighbours, and to about 0.03 electron. In our tests an imbalance of under 0.2 electron followed the gradient poorly.", "At La, Y1 and Y2, a coarser mesh of k-points may change the gradient by up to a quarter, or by 0.04 × 10²¹ V/m² where it is small.", "Where the asymmetry is near 1, Vzz's sign and axis say little."]}, "run_times": {"this_property": ["r²SCAN single point with electric field gradients, 2 runs (10 atoms): 24 s (720 k-points) and 37 s (1,875 k-points) on 16 vCPUs (Intel Xeon).", "r²SCAN single point (10 atoms, 405 k-points): 44 s on 16 vCPUs (Intel Xeon).", "Together these used 28 vCPU-minutes."]}}